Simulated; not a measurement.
{"molecule": "RhH(PF3)3", "what": "The cross section and rate for the ionisation of hydridotris(trifluorophosphine)rhodium by electrons, with its polarisability, in the gas", "formula": "HF9P3Rh", "ligands": {"PF3": "trifluorophosphine"}, "about": "Each species is calculated as one molecule in vacuum, in its lowest form found. Molecules are chosen to fill series, and some have never been made.", "series": ["The ions of MH(PF3)3, in the gas", "The ions of RhH(PF3)ₙ, in the gas"], "method": {"structure": "The lowest form found of the neutral, a singlet, from starts that the learned potential OrbMol-v2 proposed. It was relaxed in ωB97X-D3(BJ), in PySCF.", "cross_section": "The binary-encounter-Bethe (BEB) model of Kim and Rudd (Phys. Rev. A 50, 3954), a formula with no fitted constant, on the binding and kinetic energies of Hartree–Fock orbitals from PySCF 2.15.1. Those are in def2-TZVP. The level with the largest share (98%) of the orbital that ωB97X-D3(BJ)'s ion lacks is moved to ωB97M-V's vertical ionisation energy, as is any that lies above that, and the others keep Hartree–Fock's energies, which are often too deep. The rates depend strongly on those levels, so they're rougher than the peak. It's the total over all the ions that a collision gives, but leaves out excitation followed by autoionisation. Orbitals of like energies are listed together. Atoms beyond Ne have that basis uncontracted, and SBKJC core potentials, after Huo and Kim (Chem. Phys. Lett. 319, 576). Ionisation from those cores is left out.", "on_G₀W₀'s_levels": "The same sum, on ωB97X-D3(BJ)'s orbitals in that basis, with their binding energies from PySCF's G₀W₀ (density-fitted, by analytic continuation), and with no level moved. Each estimates a band of the photoelectron spectrum, without spin–orbit coupling, though beyond about 20 eV a real band often breaks up into satellites. Levels that DFT puts deeper than 40 eV only keep DFT's energies, and are marked so. A level's make-up is Löwdin's, in the free atoms' orbitals.", "dipole_and_polarisability": "ωB97M-V without its VV10 term, in PySCF, with all electrons in x2c-TZVPPall and diffuse functions. The polarisability is the electronic part alone, from the dipole in small static fields."}, "checks_against_measurements": ["On 1 measured peak cross section of a transition metal's compound, BEB on Hartree–Fock's levels is off by 0.30 Å² (2.0%), but that is too few to judge. BEB on G₀W₀'s levels is off by 9.7%.", "The rates, and the cross sections away from the peak, aren't checked.", "On 23 measured first photoelectron bands of transition metals' compounds (mostly closed shells), G₀W₀ is off by a mean of 0.25 eV (2.6%) and at most 0.7 eV, which passes the limit of 5% that was set beforehand. Their deeper levels aren't checked.", "On 16 measured polarisabilities (of hydrides, halides, three metallocenes and OsO4), ωB97M-V is off by a mean of 0.31 Å³ (3.6%), which passes the limit of 6% that was set beforehand, as do its trends. It had no case like this one, so this counts as unchecked."], "vertical_ionisation_energy_eV": {"ωB97M-V": 8.84, "PBE0-D3(BJ)": 8.79, "r²SCAN-D4": 8.78, "B2GP-PLYP-D3(BJ)": 9.14}, "Hartree–Fock_orbitals_[binding_eV,kinetic_eV,electrons]": [[10.3, 61.6, 2, "moved to the ionisation energy"], [11.7, 64.3, 4], [12.0, 37.7, 2], [12.4, 59.7, 2], [14.3, 53.8, 2], [15.6, 50.2, 2], [16.9, 51.9, 2], [18.8, 90.8, 8], [19.1, 88.2, 10], [20.3, 81.8, 12], [21.5, 69.5, 4], [21.9, 63.5, 2], [22.2, 75.1, 12], [25.7, 63.1, 6], [45.2, 104.7, 12], [46.7, 92.6, 6], [64.7, 64.6, 6], [102.1, 43.2, 2], [717.3, 1013.4, 18]], "BEB_cross_section_Å²": {"10 eV": 0.131, "12 eV": 0.392, "15 eV": 1.46, "20 eV": 3.53, "30 eV": 9.25, "50 eV": 15.8, "70 eV": 18.5, "100 eV": 19.7, "200 eV": 17.9, "500 eV": 11.8, "1000 eV": 7.46}, "its_peak": {"eV": 108, "Å²": 19.8}, "BEB_rate_coefficient_for_Maxwellian_electrons_m³_per_s": {"kT = 2 eV": {"value": 2.7e-16, "with_the_methods'_highest_and_lowest_ionisation_energies": [2.4e-16, 2.7e-16]}, "kT = 3 eV": {"value": 2.1e-15, "with_the_methods'_highest_and_lowest_ionisation_energies": [2e-15, 2.2e-15]}, "kT = 5 eV": {"value": 1.5e-14, "with_the_methods'_highest_and_lowest_ionisation_energies": [1.4e-14, 1.5e-14]}, "kT = 10 eV": {"value": 9.3e-14, "with_the_methods'_highest_and_lowest_ionisation_energies": [9.2e-14, 9.3e-14]}}, "on_G₀W₀'s_levels": {"G₀W₀_levels_[binding_eV,kinetic_eV,electrons,make-up]": [[8.7, 63.4, 2, "77% Rh 4d"], [9.7, 68.6, 2, "92% Rh 4d"], [9.9, 65.6, 2, "82% Rh 4d"], [10.7, 59.6, 2, "57% Rh 4d"], [11.2, 40.0, 2, "39% H 1s"], [12.7, 59.5, 2, "30% Rh 4d, 29% F 2p"], [14.2, 58.6, 2, "46% Rh 4d, 29% F 2p"], [14.9, 61.6, 2, "51% F 2p"], [16.2, 92.7, 8, "100% F 2p"], [16.6, 88.2, 10, "96% F 2p"], [17.7, 81.9, 12, "98% F 2p"], [18.8, 64.7, 4, "75% F 2p"], [19.3, 59.3, 2, "66% F 2p, 21% P 3p"], [19.8, 75.3, 12, "82% F 2p"], [22.9, 62.9, 6, "57% F 2p, 25% P 3s"], [38.6, 105.3, 12, "88% F 2s"], [40.2, 90.0, 6, "75% F 2s"], [56.8, 65.1, 4, "99% Rh 4p", "DFT's"], [57.4, 64.8, 2, "98% Rh 4p", "DFT's"], [90.3, 43.8, 2, "96% Rh 4s", "DFT's"], [675.4, 1012.8, 18, "100% F 1s", "DFT's"]], "BEB_cross_section_Å²": {"10 eV": 0.187, "12 eV": 0.928, "15 eV": 2.37, "20 eV": 5.67, "30 eV": 12.9, "50 eV": 20.2, "70 eV": 23.1, "100 eV": 24.1, "200 eV": 21.4, "500 eV": 13.8, "1000 eV": 8.71}, "its_peak": {"eV": 102, "Å²": 24.1}, "BEB_rate_coefficient_for_Maxwellian_electrons_m³_per_s": {"kT = 2 eV": 4.7e-16, "kT = 3 eV": 3.5e-15, "kT = 5 eV": 2.3e-14, "kT = 10 eV": 1.3e-13}, "agreement": "Its first level, at 8.66 eV, is 2% below ωB97M-V's vertical ionisation energy without its spin–orbit shift. Its peak is 22% above that on Hartree–Fock's levels, and its rate at kT = 3 eV is 66% above theirs."}, "in_ωB97M-V": {"dipole_moment_D": 0.17, "mean_polarisability_Å³": 16.1}, "atoms_in_ωB97X-D3(BJ)_Å": "Rh 0.000 0.000 0.000; H 0.402 -1.187 1.021; F -2.252 -0.812 2.130; P -1.345 0.373 1.691; F -0.697 0.719 3.063; F -2.437 1.488 1.670; F 0.995 -2.670 -1.469; P 1.364 -1.176 -1.247; F 1.669 -0.804 -2.734; F 2.830 -1.347 -0.754; F -0.994 1.144 -2.869; P -0.556 1.572 -1.432; F -1.730 2.557 -1.129; F 0.522 2.631 -1.831", "run_times": ["ωB97X-D3(BJ) relaxations of a neutral species, with its vibrations, and its single points in four functionals and with spin–orbit coupling, and its ions at that structure, its Hartree–Fock orbitals and its dipole in small fields, in PySCF (14 atoms): 2,380 s on 16 vCPUs (AMD EPYC).", "ωB97X-D3(BJ) single points of a neutral and its cation, with the neutral's Hartree–Fock orbitals and G0W0 levels, in PySCF (14 atoms): 936 s on 16 vCPUs (AMD EPYC)."]}